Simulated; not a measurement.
{"formula": "Ca2CoRu3Ge4", "space_group": "P-4m2", "property": "electric field gradients and quadrupole couplings", "method": {"name": "r²SCAN", "program": "dft", "known_error": "In our tests on 74 crystals, none a known magnet or with a U, 83 quadrupole couplings lay typically 10% from the measured ones, but small ones can be far off, and in four salts with nearly degenerate d orbitals Fe's Mössbauer splittings were mostly 1.6 to 3 times too large."}, "notes": ["The gradients are for atoms at rest. Vzz is the tensor's principal value of largest size. A coupling is the size of eQVzz/h, for the isotope's tabulated quadrupole moment Q (Stone, IAEA, INDC(NDS)-0833, 2021). A site's number counts its element's sites in the structure's order.", "The gradients are those of the magnetic state, whose order, uneven filling of the orbitals or slight distortion can give a site a gradient or an asymmetry that the structure's symmetry forbids. Where it makes a site's atoms differ, the largest is given. An NQR line leaves out the hyperfine field of that order, which would split it.", "The remaining notes are on the crystal's structure and ground state.", "r²SCAN puts the magnetic metals Cr, Fe and Co too low in energy beside many of their compounds, so one that has been made can seem unstable, most of all where that element is among its competing phases."], "caution": "The crystal's structure or ground state is in some doubt; see the notes after the results.", "values": {"sites": {"Ca": {"Vzz_1e21_V_per_m2": -2.98, "asymmetry": 0.1, "isotope": "43Ca", "quadrupole_coupling_size_MHz": 2.94, "highest_NQR_line_MHz": 0.63}, "Co": {"Vzz_1e21_V_per_m2": -1.26, "asymmetry": 0.21, "Vzz_axis": "along c", "isotope": "59Co", "quadrupole_coupling_size_MHz": 12.8, "highest_NQR_line_MHz": 2.74}, "Ru1": {"Vzz_1e21_V_per_m2": 0.97, "asymmetry": 0.34, "isotope": "101Ru", "quadrupole_coupling_size_MHz": 10.8, "highest_NQR_line_MHz": 3.16}, "Ru2": {"Vzz_1e21_V_per_m2": 6.39, "asymmetry": 0.0, "isotope": "101Ru", "quadrupole_coupling_size_MHz": 71.1, "highest_NQR_line_MHz": 21.3}, "Ru3": {"Vzz_1e21_V_per_m2": 6.35, "asymmetry": 0.01, "isotope": "101Ru", "quadrupole_coupling_size_MHz": 70.6, "highest_NQR_line_MHz": 21.2}, "Ge1": {"Vzz_1e21_V_per_m2": 8.2, "asymmetry": 0.01, "isotope": "73Ge", "quadrupole_coupling_size_MHz": 38.9, "highest_NQR_line_MHz": 6.48}, "Ge2": {"Vzz_1e21_V_per_m2": 7.38, "asymmetry": 0.74, "isotope": "73Ge", "quadrupole_coupling_size_MHz": 35.0, "highest_NQR_line_MHz": 5.57}}}, "structure": {"cell": {"a": 4.161, "c": 10.157}, "sites": [["Ca", "2g", 0, 0.5, 0.2486], ["Co", "1a", 0, 0, 0], ["Ru", "1b", 0.5, 0.5, 0], ["Ru", "1c", 0.5, 0.5, 0.5], ["Ru", "1d", 0, 0, 0.5], ["Ge", "2g", 0, 0.5, 0.6214], ["Ge", "2g", 0, 0.5, 0.8839]], "relaxed_in": "r²SCAN", "starting_structure": "a calculated one, made by putting other elements into a structure from the Materials Project or the Crystallography Open Database and relaxing it with the learned potential PET-OMat"}, "ground_state": {"method": "r²SCAN", "program": "dft", "energy_above_hull_meV_per_atom": 15, "magnetic_order": "antiferromagnetic"}, "notes_on_the_results": {"notes": ["By Löwdin's projections, Co's d orbitals hold 7.98 electrons, and dxy + dx²−y² − (dxz + dyz)/2 − dz² is −0.20, with z along the axis of Vzz. These counts move charge from anions to cations, so they compare only between sites with like neighbours, and to about 0.03 electron. A positive imbalance makes Vzz more positive, but uneven p orbitals, which aren't counted, often outweigh it.", "At Ca, Ru1, Ru2, Ru3, Ge1 and Ge2, a coarser mesh of k-points may change the gradient by up to a quarter, or by 0.04 × 10²¹ V/m² where it is small.", "The remaining notes are on the crystal's structure and ground state.", "Only some starts reach its moments, and DFT often gives such a metal moments that the real one lacks, so this one's may not be real."]}, "run_times": {"this_property": ["r²SCAN single point with electric field gradients, 2 runs (20 atoms, spin-polarised): 82 s (270 k-points) and 2.4 min (540 k-points) on 16 vCPUs (AMD EPYC).", "r²SCAN single point (20 atoms, 288 k-points, spin-polarised): 1.9 min on 16 vCPUs (AMD EPYC).", "Together these used 90 vCPU-minutes."]}}